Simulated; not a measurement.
{"title": "Selective deposition: binding and first reactions of SiMe₃(NMe₂) [(dimethylamino)trimethylsilane] on Si(100)-(2×1), with one NH₂ and one H on each dimer, and every NH₂ on the same side of the row", "notation": "A star marks what is bound to the surface. Me is methyl and NMe₂ is dimethylamido.", "series": [{"series": "Selective deposition: SiMe₃(NMe₂) [(dimethylamino)trimethylsilane] on each surface", "what_changes": "the surface"}, {"series": "Selective deposition: each inhibitor on Si(100)-(2×1), with one NH₂ and one H on each dimer, and every NH₂ on the same side of the row", "what_changes": "the inhibitor"}], "method": {"slab": "The slab was cut from the bulk crystal, with 7 atomic layers and an H-capped back. The lowest 2 layers and their H are held. The top's arrangement is the lowest in DFT of several that annealing with the learned potential PET-MAD-S proposed. For this record DFT relaxed all but the 32 held atoms of the slab's 88 (Si₅₆N₄H₂₈), in a periodic cell of 10.87 by 10.87 Å at 90° (1.18 nm²) that is 32.5 Å high.", "dft": "Plane-wave PAW DFT, with a cutoff of 510 eV (around which the plane waves fade out), a 2×2 mesh of k-points shifted from Γ by 0.5 and 0.5 of a step, Gaussian smearing of 0.01 eV and a dipole correction. Each gas is one molecule in a box, at the same cutoff. Structures were converged on r²SCAN+rVV10's own forces, to 0.03 eV/Å unless a doubt says otherwise, by our optimiser, in which a learned potential only chooses the next point. Each energy is then a single point with a search for lower electronic states, magnetic ones included. The values in HSE06-D3(BJ), optB88-vdW, rev-vdW-DF2 and ωB97M-V are such single points on r²SCAN+rVV10's structures, and not those methods' own minima or saddles.", "search_for_poses": "Poses of the whole molecule were proposed by the learned potential PET-MAD-S 1.6.0 and another learned potential, from 240 starts and by brief heating. DFT relaxed 6 of the lowest. The bound state is the lowest that stayed whole, of those and of the reactions' own starts, and a lower one may exist.", "search_for_reactions": "The sorts of reaction were chosen by rule, from the molecule's groups and the face's sites. Each was searched with the potential PET-MAD (PET-MAD-S 1.6, learned from r²SCAN without spin), with D3(BJ) added, from many docked starts at a few sites of each kind and from the lowest poses, by climbing from half-made bonds and by driving them. A second search with a learned potential proposed further paths. DFT followed the likeliest paths of the likeliest sorts, going by their tops and by how firmly their products are held. A product is its own path's, and a lower one may lie at another site. A saddle has a negative curvature in DFT, and was followed down on both sides. No barrier was searched for between the gas, the bound state and a path's own start. A lower path, or another reaction altogether, may exist.", "warnings": "The optimiser's points go through the program's interface for dynamics, which can warn of a trajectory's energy whenever the search jumps to an unrelated structure. A real change of electronic state at a given structure shows against its single point, and is then listed as a doubt.", "states": "All of these are r²SCAN+rVV10's, unless a key names another method. An atom's number is its place in the cell, and a bonded neighbour is any atom within about 1.3 times the sum of the covalent radii, which at a saddle can be a mere contact. Energies count from the surface before the step, with any arriving gas far away. An imaginary wavenumber is from DFT's curvature along a direction that the optimiser's model gave, so its size is a lower limit. Bader's charges are left out where their basins were doubtful, and on a slab with covalent bonds between like atoms, where their signs can mislead. Löwdin's are on another scale, and are too positive by the electrons that their orbitals miss, as their mean shows. A slab's gap and edges are those of the whole thin slab at its k-points, surface states and underside included, so they aren't the material's own. Those points omit Γ, so they can overstate even the slab's gap, and serve only to compare states. Where a molecule has no bound empty level, its LUMO is a state of its box. The dipole is the whole cell's, and is positive where its positive end is on top. Lists of vibrations hold the other atoms still, and so can give a smaller imaginary one. Positions are those of the molecule and the atoms that hold it, with the vacuum along +z."}, "known_errors": ["This method's transition states missed our check against measurements: r²SCAN+rVV10 put 18 of 19, mostly of small molecules on silicon and metals, lower against the gas than experiments do, and was off by 0.38 eV on average (76% of their mean size, or 3.7 decades in a rate at 250 °C), and rev-vdW-DF2 by 0.30 eV (59%). A second check judged r²SCAN+rVV10's mean errors by pass marks that we fixed beforehand. Its measurements are mostly of small molecules, and its desorptions mostly of weakly bound ones, near 200 K. The 55 free-energy barriers to desorption from metals were 22% off, mostly too high, which passes, but is no better than guessing one value for all (rev-vdW-DF2 was 30% off, mostly too low, and misses). Without Au and Ag r²SCAN+rVV10's error is 32%, which would miss. The 31 on bare oxides and graphite were 18% off, which passes (rev-vdW-DF2 was 29% off, and misses). The 20 prefactors of desorption were 1.5 decades off, mostly too high, which only just passes, but is no better than guessing one value for all. The 16 free-energy barriers to a first reaction on metals were 26% off, mostly too low, which misses (rev-vdW-DF2 was 26% off, mostly too low, and misses). The 14 free-energy barriers to a layer's decomposition on metals were 51% off, mostly too high, which misses, and is no better than guessing one value for all (rev-vdW-DF2 was 50% off, and misses). The worst was four times too high, in a perfect layer that left its fragments no free site, and 3 more layers gave no value. The 10 chances that a precursor reacts at a collision were 4.2 decades off, too high in 8, which misses, and is no better than guessing one value for all (rev-vdW-DF2 was 4.0 decades off, too high in 8, and misses). About half of those references are our estimates from the dose that saturates a face, whereas the calculation is for its best site. The 12 chances that H₂ or CH₄ reacts at a collision with a metal were 1.6 decades off, too high in 12, which passes (rev-vdW-DF2 was 1.0 decades off, too high in 10, and passes). The 43 full layers' densities were 27% off, which misses. On metals the outcome was right for 42 of 43 molecules that react on heating, and 18 of 27 that leave whole, which misses. Another 5 of its slowest cases hadn't ended. No rate was checked for a precursor of Mo, Ru or Hf, on a native oxide, or for any precursor on a layer.", "In r²SCAN+rVV10, 39 bound states moved by 0.02 eV on average (1% of the binding), and by 0.2 eV at most. The tops of 34 fastest reactions moved by 0.11 eV (11% of the barrier): four were lower by 0.1 to 0.5 eV, and three were higher, the worst by 0.8 and 1.2 eV. Once a slower reaction's top fell by 0.5 eV, which made it the fastest. Both searches share their potentials and their rules for sites, so they can miss the same path.", "Outside the rates, energies are electronic ones, extrapolated to no smearing, with no zero-point, thermal or entropy terms and no spin–orbit coupling. They hold for this slab and coverage, and the slab's size wasn't varied for this case.", "The face is one ideal slab, without steps, defects or impurities other than any that its description names, and it carries one such molecule in each cell.", "These are calculated steps on ideal slabs, and no forecast of whether or where a film grows, even where the methods agree. A rule that we built on such steps called 22 of 50 published cases of selective deposition rightly (44%), where always saying “no selectivity” gets 25."], "binding": {"value": {"quantity": "adsorption energy, which is negative where it binds. With its sign turned it's the barrier to desorption, if none lies in the way of adsorption", "eV": {"r²SCAN+rVV10": -0.55, "HSE06-D3(BJ)": -0.61, "optB88-vdW": -0.69, "rev-vdW-DF2": -0.49, "ωB97M-V": -0.62}, "agreement": "The slab's 5 methods with dispersion agree on the sign, and span 0.20 eV, or 36% of r²SCAN+rVV10's value."}, "relaxed_poses_above_the_lowest_in_r²SCAN+rVV10_eV": "0.00, 0.00, 0.01, 0.04, 0.05, 0.08. These are the relaxations' own energies, before any search for a lower magnetic state.", "held_by": "no bond or hydrogen bond, going by distances", "shortest_distances_Å": {"its N to the face's H": 2.54}, "states": {"the surface alone": {"bonded_neighbours_Å": {"H79": "Si51 1.50", "H84": "N83 1.01"}, "loewdin_charges_e": {"H79": -0.06, "H84": 0.33, "mean of all atoms": 0.04}, "gap_eV": {"r²SCAN+rVV10": 1.51, "HSE06-D3(BJ)": 1.96}, "band_edges_from_the_vacuum_eV": {"r²SCAN+rVV10": {"highest_filled": -4.52, "lowest_empty": -3.01}, "HSE06-D3(BJ)": {"highest_filled": -4.82, "lowest_empty": -2.85}}, "dipole_e_Å": 0.43}, "the free molecule": {"bonded_neighbours_Å": {"Si89": "N103 1.73, C90 1.87, C94 1.87, C98 1.88", "C98": "H101 1.09, H99 1.09, H100 1.09, Si89 1.88", "N103": "C102 1.45, C104 1.45, Si89 1.73"}, "loewdin_charges_e": {"Si89": 1.33, "C98": -0.8, "N103": -0.48, "mean of all atoms": 0.03}, "homo_lumo_gap_eV": {"r²SCAN+rVV10": 4.76, "HSE06-D3(BJ)": 5.12}}, "the bound molecule": {"bonded_neighbours_Å": {"H79": "Si51 1.50", "H84": "N83 1.01", "Si89": "N103 1.73, C90 1.87, C94 1.87, C98 1.88", "C98": "H99 1.09, H100 1.09, H101 1.09, Si89 1.88", "N103": "C104 1.44, C102 1.45, Si89 1.73"}, "loewdin_charges_e": {"H79": -0.07, "H84": 0.32, "Si89": 1.32, "C98": -0.78, "N103": -0.47, "mean of all atoms": 0.04}, "gap_eV": {"r²SCAN+rVV10": 1.53, "HSE06-D3(BJ)": 1.98}, "dipole_e_Å": 0.56}}, "vibrations": {"method": "r²SCAN+rVV10, harmonic, with imaginary wavenumbers written as negative", "moving_atoms": "C5H15NSi", "zero_point_energy_less_the_reactants_eV": 0.03, "wavenumbers_per_cm": [3102, 3095, 3093, 3091, 3090, 3087, 3085, 3080, 3010, 3004, 3002, 2978, 2963, 2943, 2919, 1519, 1496, 1474, 1467, 1464, 1461, 1454, 1450, 1446, 1443, 1440, 1432, 1319, 1269, 1262, 1255, 1202, 1160, 1114, 1090, 1016, 871, 854, 849, 773, 752, 688, 682, 675, 672, 581, 371, 336, 298, 254, 242, 229, 219, 216, 203, 196, 188, 160, 122, 74, 72, 61, 55, 45, 35, 20]}, "positions_Å": "Si51 2.20 11.39 14.93; H79 2.59 10.99 16.32; N83 -2.78 10.57 16.62; H84 -2.07 10.74 17.32; Si89 1.92 10.03 19.21; C90 2.31 8.41 18.35; H91 3.26 7.98 18.66; H92 1.53 7.68 18.59; H93 2.32 8.53 17.27; C94 1.83 9.70 21.05; H95 1.08 8.95 21.30; H96 1.59 10.62 21.60; H97 2.79 9.34 21.43; C98 0.24 10.62 18.63; H99 -0.12 11.49 19.19; H100 -0.49 9.82 18.76; H101 0.27 10.88 17.57; C102 2.83 12.62 18.66; N103 3.10 11.21 18.80; C104 4.50 10.89 18.59; H105 1.77 12.83 18.81; H106 3.10 12.98 17.65; H107 3.41 13.22 19.38; H108 4.69 9.84 18.78; H109 5.15 11.47 19.27; H110 4.81 11.12 17.56"}, "reactions": [{"sort": "exchange of its NMe₂ with the face's N–H", "equation": "N–H* + SiMe₃(NMe₂) → N–SiMe₃* + HNMe₂", "reacting_bonds": {"where_the_path's_search_began": "at an NH₂ bonded to one Si, with that group's own hydrogen", "bonds_to_form": ["H87–N103", "Si89–N86"], "bonds_to_break": ["N86–H87"], "bonds_free_to_break_or_stay": ["Si89–N103"]}, "outcome": "One saddle was found on the path.", "values": [{"quantity": "barrier, from the bound molecule to the highest saddle", "eV": {"r²SCAN+rVV10": 1.26, "HSE06-D3(BJ)": 1.31, "optB88-vdW": 1.25, "rev-vdW-DF2": 1.19, "ωB97M-V": 1.35}, "agreement": "The slab's 5 methods with dispersion span 0.16 eV, or 13% of r²SCAN+rVV10's value."}, {"quantity": "energy of the highest saddle, from the reactants apart", "eV": {"r²SCAN+rVV10": 0.71, "HSE06-D3(BJ)": 0.7, "optB88-vdW": 0.57, "rev-vdW-DF2": 0.7, "ωB97M-V": 0.73}, "agreement": "The slab's 5 methods with dispersion agree on the sign, and span 0.16 eV, or 23% of r²SCAN+rVV10's value."}, {"quantity": "reaction energy with all the products on the surface, from the reactants apart", "eV": {"r²SCAN+rVV10": -0.75, "HSE06-D3(BJ)": -0.88, "optB88-vdW": -0.9, "rev-vdW-DF2": -0.7, "ωB97M-V": -0.84}, "agreement": "The slab's 5 methods with dispersion agree on the sign, and span 0.20 eV, or 27% of r²SCAN+rVV10's value."}, {"quantity": "reaction energy with the by-product in the gas, from the reactants apart", "eV": {"r²SCAN+rVV10": -0.34, "HSE06-D3(BJ)": -0.45, "optB88-vdW": -0.4, "rev-vdW-DF2": -0.31, "ωB97M-V": -0.4}, "agreement": "The slab's 5 methods with dispersion agree on the sign, and span 0.14 eV, or 41% of r²SCAN+rVV10's value."}, {"quantity": "desorption energy of the by-product, which includes the surface's relaxation afterwards, with no barrier searched for", "eV": {"r²SCAN+rVV10": 0.4, "HSE06-D3(BJ)": 0.43, "optB88-vdW": 0.51, "rev-vdW-DF2": 0.39, "ωB97M-V": 0.44}, "agreement": "The slab's 5 methods with dispersion agree on the sign, and span 0.12 eV, or 30% of r²SCAN+rVV10's value."}], "states": [{"state": "the path's start", "is": "a minimum", "energy_eV": -0.51, "lengths_Å": {"H87–N103": 2.05, "Si89–N86": 3.63, "N86–H87": 1.02, "Si89–N103": 1.75}, "bonded_neighbours_Å": {"N86": "H88 1.01, H87 1.02, Si56 1.73", "H87": "N86 1.02", "Si89": "N103 1.75, C98 1.87, C90 1.87, C94 1.87", "N103": "C104 1.46, C102 1.46, Si89 1.75"}, "loewdin_charges_e": {"N86": -0.86, "H87": 0.31, "Si89": 1.31, "N103": -0.47, "mean of all atoms": 0.04}, "gap_eV": {"r²SCAN+rVV10": 1.49, "HSE06-D3(BJ)": 1.94}, "dipole_e_Å": 0.58}, {"state": "the saddle", "is": "a saddle", "energy_eV": 0.71, "lengths_Å": {"H87–N103": 1.08, "Si89–N86": 2.42, "N86–H87": 1.65, "Si89–N103": 1.89}, "angles_deg": {"N86–H87–N103": 133, "Si89–N103–H87": 92, "H87–N86–Si89": 63, "N103–Si89–N86": 70}, "imaginary_wavenumber_per_cm": 160, "bonded_neighbours_Å": {"N86": "H88 1.02, Si56 1.71", "H87": "N103 1.08", "Si89": "C98 1.87, C90 1.87, C94 1.91, N103 1.89", "N103": "H87 1.08, C104 1.47, C102 1.47, Si89 1.89"}, "loewdin_charges_e": {"N86": -0.97, "H87": 0.32, "Si89": 1.27, "N103": -0.31, "mean of all atoms": 0.04}, "gap_eV": {"r²SCAN+rVV10": 1.4, "HSE06-D3(BJ)": 1.86}, "dipole_e_Å": 0.88}, {"state": "the path's end", "is": "a minimum", "energy_eV": -0.75, "lengths_Å": {"H87–N103": 1.02, "Si89–N86": 1.74, "N86–H87": 3.15, "Si89–N103": 4.12}, "bonded_neighbours_Å": {"N86": "H88 1.02, Si56 1.73, Si89 1.74", "H87": "N103 1.02", "Si89": "N86 1.74, C94 1.86, C90 1.87, C98 1.87", "N103": "H87 1.02, C102 1.45, C104 1.45"}, "loewdin_charges_e": {"N86": -0.92, "H87": 0.29, "Si89": 1.33, "N103": -0.39, "mean of all atoms": 0.04}, "gap_eV": {"r²SCAN+rVV10": 1.54, "HSE06-D3(BJ)": 1.98}, "dipole_e_Å": 0.41}, {"state": "the surface after the step", "is": "a minimum", "lengths_Å": {"Si89–N86": 1.73}, "bonded_neighbours_Å": {"N86": "H88 1.02, Si56 1.73, Si89 1.73", "Si89": "N86 1.73, C94 1.87, C90 1.87, C98 1.88"}, "loewdin_charges_e": {"N86": -0.93, "Si89": 1.33, "mean of all atoms": 0.04}, "gap_eV": {"r²SCAN+rVV10": 1.54, "HSE06-D3(BJ)": 1.98}, "band_edges_from_the_vacuum_eV": {"r²SCAN+rVV10": {"highest_filled": -4.44, "lowest_empty": -2.9}, "HSE06-D3(BJ)": {"highest_filled": -4.73, "lowest_empty": -2.74}}, "dipole_e_Å": 0.5}, {"state": "the leaving gas", "is": "a molecule of C₂H₇N", "lengths_Å": {"H87–N103": 1.01}, "bonded_neighbours_Å": {"H87": "N103 1.01", "N103": "H87 1.01, C104 1.45, C102 1.45"}, "loewdin_charges_e": {"H87": 0.31, "N103": -0.41, "mean of all atoms": 0.04}, "homo_lumo_gap_eV": {"r²SCAN+rVV10": 5.15, "HSE06-D3(BJ)": 5.61}}], "vibrations_at_its_top": {"method": "r²SCAN+rVV10, harmonic, with imaginary wavenumbers written as negative", "moving_atoms": "C5H17N2Si", "zero_point_energy_less_the_reactants_eV": 0.05, "wavenumbers_per_cm": [3453, 3132, 3124, 3123, 3119, 3112, 3112, 3092, 3083, 3081, 3075, 3034, 3025, 3018, 3010, 3002, 2497, 1583, 1506, 1498, 1486, 1480, 1465, 1461, 1453, 1451, 1449, 1446, 1436, 1418, 1276, 1268, 1263, 1261, 1194, 1143, 1090, 1053, 1011, 989, 914, 859, 851, 821, 794, 730, 709, 696, 686, 646, 623, 540, 448, 442, 342, 327, 298, 285, 275, 252, 240, 221, 213, 201, 189, 173, 151, 126, 108, 92, 83, 60, 41, 28, -166]}, "positions_Å": {"the saddle": "Si56 0.48 2.26 15.08; N86 0.02 2.69 16.66; H87 -0.66 1.57 17.67; H88 -0.64 3.47 16.61; Si89 0.80 2.65 18.95; C90 0.01 4.34 18.97; H91 -1.07 4.27 18.82; H92 0.17 4.85 19.92; H93 0.38 4.97 18.16; C94 1.10 2.33 20.81; H95 1.88 3.01 21.16; H96 1.44 1.32 21.04; H97 0.21 2.53 21.42; C98 2.54 2.40 18.29; H99 2.92 1.42 18.58; H100 3.18 3.14 18.79; H101 2.64 2.51 17.22; C102 0.22 -0.10 18.54; N103 -0.41 1.23 18.67; C104 -1.58 1.18 19.57; H105 0.97 -0.06 17.75; H106 -0.54 -0.83 18.26; H107 0.69 -0.38 19.48; H108 -2.03 2.17 19.63; H109 -1.27 0.87 20.57; H110 -2.30 0.47 19.17", "the surface after the step": "Si56 0.44 2.18 14.99; N86 -0.23 2.41 16.57; H88 -0.94 1.70 16.77; Si89 0.30 3.29 17.96; C90 0.07 5.12 17.68; H91 -0.99 5.37 17.75; H92 0.60 5.74 18.42; H93 0.41 5.42 16.69; C94 -0.76 2.74 19.40; H95 -0.47 3.24 20.32; H96 -0.67 1.66 19.56; H97 -1.81 2.96 19.21; C98 2.10 2.86 18.32; H99 2.16 1.84 18.69; H100 2.55 3.51 19.08; H101 2.72 2.90 17.42"}}, {"sort": "exchange of its NMe₂ with the face's Si–H", "equation": "Si–H* + SiMe₃(NMe₂) → Si–SiMe₃* + HNMe₂", "reacting_bonds": {"where_the_path's_search_began": "at a SiH bonded to three Si, with that group's own hydrogen", "bonds_to_form": ["H80–N103", "Si89–Si52"], "bonds_to_break": ["Si52–H80"], "bonds_free_to_break_or_stay": ["Si89–N103"]}, "outcome": "One saddle was found on the path.", "doubts": ["Some of these results are doubtful; see the notes after them."], "values": [{"quantity": "barrier, from the bound molecule to the highest saddle", "eV": {"r²SCAN+rVV10": 1.34, "HSE06-D3(BJ)": 1.24, "optB88-vdW": 1.37, "rev-vdW-DF2": 1.27, "ωB97M-V": 1.44}, "agreement": "The slab's 5 methods with dispersion span 0.20 eV, or 15% of r²SCAN+rVV10's value."}, {"quantity": "energy of the highest saddle, from the reactants apart", "eV": {"r²SCAN+rVV10": 0.79, "HSE06-D3(BJ)": 0.63, "optB88-vdW": 0.68, "rev-vdW-DF2": 0.78, "ωB97M-V": 0.82}, "agreement": "The slab's 5 methods with dispersion agree on the sign, and span 0.19 eV, or 24% of r²SCAN+rVV10's value."}, {"quantity": "reaction energy with all the products on the surface, from the reactants apart", "eV": {"r²SCAN+rVV10": -0.28, "HSE06-D3(BJ)": -0.54, "optB88-vdW": -0.44, "rev-vdW-DF2": -0.3, "ωB97M-V": -0.29}, "agreement": "The slab's 5 methods with dispersion agree on the sign, and span 0.26 eV, or 93% of r²SCAN+rVV10's value."}, {"quantity": "reaction energy with the by-product in the gas, from the reactants apart", "eV": {"r²SCAN+rVV10": 0.09, "HSE06-D3(BJ)": -0.14, "optB88-vdW": 0.03, "rev-vdW-DF2": 0.08, "ωB97M-V": 0.1}, "agreement": "The slab's 5 methods with dispersion disagree on the sign, and span 0.24 eV, about a value near zero."}, {"quantity": "desorption energy of the by-product, which includes the surface's relaxation afterwards, with no barrier searched for", "eV": {"r²SCAN+rVV10": 0.37, "HSE06-D3(BJ)": 0.41, "optB88-vdW": 0.47, "rev-vdW-DF2": 0.38, "ωB97M-V": 0.39}, "agreement": "The slab's 5 methods with dispersion agree on the sign, and span 0.10 eV, or 27% of r²SCAN+rVV10's value."}], "notes": ["Where two minima follow each other on the path, the saddle between them wasn't located. They can differ in conformation or in bonding.", "HSE06-D3(BJ)'s values are less sure, since the program warned of the saddle (dispersion reference change)."], "states": [{"state": "the saddle", "is": "a saddle", "energy_eV": 0.79, "lengths_Å": {"H80–N103": 1.03, "Si89–Si52": 2.69, "Si52–H80": 2.66, "Si89–N103": 2.1}, "angles_deg": {"Si52–H80–N103": 111, "Si89–N103–H80": 108, "H80–Si52–Si89": 58, "N103–Si89–Si52": 82}, "imaginary_wavenumber_per_cm": 49, "bonded_neighbours_Å": {"Si52": "Si43 2.39, Si44 2.40, Si49 2.45, Si89 2.69", "H80": "N103 1.03", "Si89": "C94 1.89, C90 1.91, C98 1.93, N103 2.10, Si52 2.69", "N103": "H80 1.03, C104 1.47, C102 1.48, Si89 2.10"}, "loewdin_charges_e": {"Si52": -0.18, "H80": 0.31, "Si89": 1.04, "N103": -0.29, "mean of all atoms": 0.04}, "gap_eV": {"r²SCAN+rVV10": 1.54, "HSE06-D3(BJ)": 1.98}, "dipole_e_Å": 0.89}, {"state": "the path's end", "is": "a minimum", "energy_eV": -0.28, "lengths_Å": {"H80–N103": 1.02, "Si89–Si52": 2.37, "Si52–H80": 5.1, "Si89–N103": 4.42}, "bonded_neighbours_Å": {"Si52": "Si43 2.37, Si44 2.37, Si89 2.37, Si49 2.42", "H80": "N103 1.02", "Si89": "C98 1.87, C94 1.88, C90 1.88, Si52 2.37", "N103": "H80 1.02, C104 1.45, C102 1.45"}, "loewdin_charges_e": {"Si52": -0.06, "H80": 0.29, "Si89": 0.96, "N103": -0.4, "mean of all atoms": 0.04}, "gap_eV": {"r²SCAN+rVV10": 1.53, "HSE06-D3(BJ)": 1.98}, "dipole_e_Å": 0.52}, {"state": "the surface after the step", "is": "a minimum", "lengths_Å": {"Si89–Si52": 2.37}, "bonded_neighbours_Å": {"Si52": "Si89 2.37, Si43 2.37, Si44 2.37, Si49 2.42", "Si89": "C98 1.87, C90 1.88, C94 1.88, Si52 2.37"}, "loewdin_charges_e": {"Si52": -0.07, "Si89": 0.96, "mean of all atoms": 0.04}, "gap_eV": {"r²SCAN+rVV10": 1.53, "HSE06-D3(BJ)": 1.97}, "band_edges_from_the_vacuum_eV": {"r²SCAN+rVV10": {"highest_filled": -4.35, "lowest_empty": -2.82}, "HSE06-D3(BJ)": {"highest_filled": -4.64, "lowest_empty": -2.67}}, "dipole_e_Å": 0.55}], "notes_on_the_results": {"doubts": ["Si52–H80 parted between the path's start and intermediate 1, where no saddle was located, so the saddles given are those of other parts of the step.", "Intermediate 1 lies 0.76 eV above the path's start. No path up to it was converged, so a higher saddle may lie there."]}}, {"sort": "a swap of its NMe₂ for the hydrogen of the face's Si–H", "equation": "Si–H* + SiMe₃(NMe₂) → Si–NMe₂* + SiHMe₃", "outcome": "The path that DFT followed, whose products are given, has its saddle 0.11 eV higher in r²SCAN+rVV10. Another proposed top converged to a lower conformer of that saddle, at the same site or an equivalent one. It wasn't followed down, and is given as an approximate top.", "doubts": ["Some of these results are doubtful; see the notes after them."], "values": [{"quantity": "barrier, from the bound molecule to the approximate top", "eV": {"r²SCAN+rVV10": 1.49, "HSE06-D3(BJ)": 1.45, "optB88-vdW": 1.53, "rev-vdW-DF2": 1.46, "ωB97M-V": 1.5}, "agreement": "The slab's 5 methods with dispersion span 0.08 eV, or 5% of r²SCAN+rVV10's value."}, {"quantity": "energy of the approximate top, from the reactants apart", "eV": {"r²SCAN+rVV10": 0.94, "HSE06-D3(BJ)": 0.84, "optB88-vdW": 0.85, "rev-vdW-DF2": 0.97, "ωB97M-V": 0.88}, "agreement": "The slab's 5 methods with dispersion agree on the sign, and span 0.13 eV, or 14% of r²SCAN+rVV10's value."}, {"quantity": "reaction energy with all the products on the surface, from the reactants apart", "eV": {"r²SCAN+rVV10": -0.24, "HSE06-D3(BJ)": -0.35, "optB88-vdW": -0.41, "rev-vdW-DF2": -0.25, "ωB97M-V": -0.3}, "agreement": "The slab's 5 methods with dispersion agree on the sign, and span 0.17 eV, or 71% of r²SCAN+rVV10's value."}, {"quantity": "reaction energy with the by-product in the gas, from the reactants apart", "eV": {"r²SCAN+rVV10": 0.07, "HSE06-D3(BJ)": -0.01, "optB88-vdW": -0.02, "rev-vdW-DF2": 0.03, "ωB97M-V": 0.03}, "agreement": "The slab's 5 methods with dispersion lie on both sides of zero, and span 0.09 eV, about a value near zero."}, {"quantity": "desorption energy of the by-product, which includes the surface's relaxation afterwards, with no barrier searched for", "eV": {"r²SCAN+rVV10": 0.3, "HSE06-D3(BJ)": 0.35, "optB88-vdW": 0.39, "rev-vdW-DF2": 0.28, "ωB97M-V": 0.33}, "agreement": "The slab's 5 methods with dispersion agree on the sign, and span 0.11 eV, or 37% of r²SCAN+rVV10's value."}], "states": [{"state": "the approximate top", "lengths_Å": {"Si52–N103": 1.89, "Si89–H80": 1.7, "Si52–H80": 1.85, "Si89–N103": 2.01}, "bonded_neighbours_Å": {"Si52": "H80 1.85, N103 1.89, Si44 2.39, Si49 2.43, Si43 2.47", "H80": "Si89 1.70, Si52 1.85", "Si89": "H80 1.70, C90 1.88, C94 1.91, C98 1.92, N103 2.01", "N103": "C102 1.48, C104 1.49, Si52 1.89, Si89 2.01"}, "loewdin_charges_e": {"Si52": 0.39, "H80": -0.2, "Si89": 1.15, "N103": -0.39, "mean of all atoms": 0.04}, "gap_eV": {"r²SCAN+rVV10": 1.55, "HSE06-D3(BJ)": 1.99}, "dipole_e_Å": 0.6}, {"state": "the path's end", "is": "a minimum", "energy_eV": -0.24, "lengths_Å": {"Si52–N103": 1.73, "Si89–H80": 1.5, "Si52–H80": 4.13, "Si89–N103": 4.34}, "bonded_neighbours_Å": {"Si52": "N103 1.73, Si44 2.35, Si43 2.38, Si49 2.43", "H80": "Si89 1.50", "Si89": "H80 1.50, C98 1.87, C94 1.87, C90 1.87", "N103": "C104 1.45, C102 1.45, Si52 1.73"}, "loewdin_charges_e": {"Si52": 0.45, "H80": -0.15, "Si89": 1.06, "N103": -0.44, "mean of all atoms": 0.04}, "gap_eV": {"r²SCAN+rVV10": 1.5, "HSE06-D3(BJ)": 1.96}, "dipole_e_Å": 0.86}, {"state": "the surface after the step", "is": "a minimum", "lengths_Å": {"Si52–N103": 1.73}, "bonded_neighbours_Å": {"Si52": "N103 1.73, Si44 2.36, Si43 2.38, Si49 2.43", "N103": "C102 1.45, C104 1.45, Si52 1.73"}, "loewdin_charges_e": {"Si52": 0.45, "N103": -0.44, "mean of all atoms": 0.04}, "gap_eV": {"r²SCAN+rVV10": 1.5, "HSE06-D3(BJ)": 1.96}, "band_edges_from_the_vacuum_eV": {"r²SCAN+rVV10": {"highest_filled": -4.11, "lowest_empty": -2.61}, "HSE06-D3(BJ)": {"highest_filled": -4.42, "lowest_empty": -2.46}}, "dipole_e_Å": 0.72}], "notes_on_the_results": {"doubts": ["Its saddle is DFT's version of a proposed path's top, and wasn't joined to the reactants and the product, so a higher one may lie on the way."]}}], "rates": {"about": "Rates are by transition-state theory, from each named method's energies on r²SCAN+rVV10's structures, with a value for each temperature. The spread is the range of the methods' logarithms. rev-vdW-DF2 and optB88-vdW are close kin, so their agreement shows little. Gases are ideal, with their translation, rigid rotation, symmetry number and spin. Calculated vibrations are r²SCAN+rVV10's harmonic ones, of the whole molecule and of the surface's light atoms that it engages. A small imaginary one counts as real, and any under 50 cm⁻¹ is raised to that. Estimated vibrations come from a rule of ours, which turns a gas's rigid motions into soft vibrations and is fitted to calculated ones, so their prefactors are only typical ones. On 919 calculated states, most of them outside that fit, it misses the free energy's thermal part by 12% on average (about 13-fold in a rate at 280 °C), and by far more with bulky ligands, so it's shifted to match a like calculated state where there is one. Every site is taken to cover 0.2 nm², to match the calculated one, to ignore its neighbours and to trap each molecule that strikes it while it's empty. Desorption follows from that by detailed balance. “At once” marks a constant over kT/h, about 10¹³ s⁻¹, where this theory fails and no spread is given. A reaction's rate is how fast an unreacted site is converted for good, if that were its only reaction. A product can fall back until its by-product leaves, or until a further step uses it up, which is assumed to take a second. Only the time that a site spends unreacted is counted, so a rate can exceed that step's. The rate includes the wait for a molecule, so it can't exceed the collisions, and methods that all reach that limit may still differ on the barrier. Tunnelling, other conformers and a weakly bound molecule's free gliding are left out, so the spread isn't the whole error. These are single steps on an ideal face, and not rates of growth.", "celsius": [150, 250, 350, 450], "gas_pressure_Pa": 10, "log10_collisions_with_a_site_per_second": [4.4, 4.3, 4.3, 4.3], "the_whole_molecule": {"vibrations": "calculated", "entropy_of_adsorption_J_per_mol_K_at_250_C_and_1_bar": -175, "desorption": {"log10_rate_constant_per_second": {"r²SCAN+rVV10": [12.0, "at once", "at once", "at once"], "rev-vdW-DF2": [12.6, "at once", "at once", "at once"], "optB88-vdW": [10.3, 11.7, 12.6, 13.2], "HSE06-D3(BJ)": [11.3, 12.4, "at once", "at once"], "ωB97M-V": [11.2, 12.3, "at once", "at once"], "spread": [2.3, null, null, null]}}, "log10_share_of_sites_taken_if_it_did_not_react": {"r²SCAN+rVV10": [-7.6, -8.7, -9.4, -9.9], "rev-vdW-DF2": [-8.3, -9.2, -9.8, -10.3], "optB88-vdW": [-6.0, -7.3, -8.3, -8.9], "HSE06-D3(BJ)": [-6.9, -8.1, -8.9, -9.5], "ωB97M-V": [-6.8, -8.0, -8.8, -9.4], "spread": [2.3, 1.9, 1.5, 1.4]}}, "reactions": [{"equation": "N–H* + SiMe₃(NMe₂) → N–SiMe₃* + HNMe₂", "vibrations": "calculated", "over_its_transition_state_from_the_bound_molecule": {"log10_prefactor_per_second_at_250_C": 10.6, "arrhenius_activation_energy_eV_at_250_C": {"r²SCAN+rVV10": 1.24, "rev-vdW-DF2": 1.18, "optB88-vdW": 1.24, "HSE06-D3(BJ)": 1.29, "ωB97M-V": 1.34}, "log10_rate_constant_per_second": {"r²SCAN+rVV10": [-4.2, -1.4, 0.6, 2.0], "rev-vdW-DF2": [-3.4, -0.7, 1.1, 2.4], "optB88-vdW": [-4.2, -1.3, 0.6, 2.0], "HSE06-D3(BJ)": [-4.8, -1.8, 0.2, 1.6], "ωB97M-V": [-5.3, -2.3, -0.2, 1.3], "spread": [1.9, 1.6, 1.3, 1.1]}}, "log10_reverse_rate_constant_per_second": {"r²SCAN+rVV10": [-6.2, -2.9, -0.7, 0.9], "rev-vdW-DF2": [-5.5, -2.4, -0.2, 1.3], "optB88-vdW": [-6.3, -3.0, -0.8, 0.8], "HSE06-D3(BJ)": [-7.6, -4.1, -1.7, 0.1], "ωB97M-V": [-7.5, -4.0, -1.6, 0.1], "spread": [2.1, 1.7, 1.5, 1.2]}, "desorption_of_its_by_product": {"log10_prefactor_per_second_at_250_C": 15.6, "arrhenius_activation_energy_eV_at_250_C": {"r²SCAN+rVV10": 0.3, "rev-vdW-DF2": 0.29, "optB88-vdW": 0.4, "HSE06-D3(BJ)": 0.33, "ωB97M-V": 0.33}, "log10_rate_constant_per_second": {"r²SCAN+rVV10": [12.1, 12.8, "at once", "at once"], "rev-vdW-DF2": [12.2, 12.9, "at once", "at once"], "optB88-vdW": [10.8, 11.8, 12.4, 12.8], "HSE06-D3(BJ)": [11.7, 12.5, 13.0, "at once"], "ωB97M-V": [11.6, 12.4, 12.9, "at once"], "spread": [1.4, 1.1, null, null]}}, "log10_chance_that_a_colliding_molecule_reacts_before_it_leaves": {"r²SCAN+rVV10": [-16.2, -14.4, -13.1, -12.2], "rev-vdW-DF2": [-16.1, -14.3, -13.0, -12.1], "optB88-vdW": [-14.5, -13.0, -12.0, -11.2], "HSE06-D3(BJ)": [-16.1, -14.3, -13.0, -12.1], "ωB97M-V": [-16.5, -14.6, -13.3, -12.4], "spread": [2.0, 1.6, 1.3, 1.2]}, "log10_rate_per_site_per_second_if_it_were_the_only_reaction": {"r²SCAN+rVV10": [-11.8, -10.1, -8.8, -7.9], "rev-vdW-DF2": [-11.7, -10.0, -8.8, -7.9], "optB88-vdW": [-10.1, -8.7, -7.7, -7.0], "HSE06-D3(BJ)": [-11.7, -9.9, -8.7, -7.9], "ωB97M-V": [-12.1, -10.3, -9.0, -8.1], "spread": [2.0, 1.6, 1.3, 1.1]}}, {"equation": "Si–H* + SiMe₃(NMe₂) → Si–SiMe₃* + HNMe₂", "vibrations": "calculated and estimated", "over_its_transition_state_from_the_bound_molecule": {"log10_prefactor_per_second_at_250_C": 9.8, "log10_rate_constant_per_second": {"r²SCAN+rVV10": [-7.9, -4.5, -2.2, -0.6], "rev-vdW-DF2": [-7.1, -3.9, -1.7, -0.1], "optB88-vdW": [-8.3, -4.8, -2.5, -0.8], "HSE06-D3(BJ)": [-6.7, -3.6, -1.4, 0.1], "ωB97M-V": [-9.2, -5.5, -3.1, -1.3], "spread": [2.5, 1.9, 1.7, 1.4]}}, "log10_rate_per_site_per_second_if_it_were_the_only_reaction": {"r²SCAN+rVV10": [-15.5, -13.2, -11.6, -10.5], "rev-vdW-DF2": [-15.4, -13.1, -11.5, -10.4], "optB88-vdW": [-14.2, -12.2, -10.7, -9.7], "HSE06-D3(BJ)": [-13.6, -11.7, -10.3, -9.3], "ωB97M-V": [-16.0, -13.6, -11.9, -10.7], "spread": [2.4, 1.9, 1.6, 1.4]}}, {"equation": "Si–H* + SiMe₃(NMe₂) → Si–NMe₂* + SiHMe₃", "note": "An approximate top stands in for its transition state, so its rate is rough.", "vibrations": "calculated and estimated", "over_its_transition_state_from_the_bound_molecule": {"log10_prefactor_per_second_at_250_C": 9.5, "log10_rate_constant_per_second": {"r²SCAN+rVV10": [-8.3, -4.9, -2.6, -0.9], "rev-vdW-DF2": [-7.9, -4.6, -2.3, -0.7], "optB88-vdW": [-8.8, -5.3, -2.9, -1.2], "HSE06-D3(BJ)": [-7.8, -4.5, -2.2, -0.6], "ωB97M-V": [-8.4, -5.0, -2.7, -1.0], "spread": [1.0, 0.8, 0.7, 0.6]}}, "log10_rate_per_site_per_second_if_it_were_the_only_reaction": {"r²SCAN+rVV10": [-15.9, -13.6, -12.0, -10.8], "rev-vdW-DF2": [-16.2, -13.8, -12.2, -11.0], "optB88-vdW": [-14.8, -12.7, -11.2, -10.1], "HSE06-D3(BJ)": [-14.6, -12.6, -11.1, -10.1], "ωB97M-V": [-15.2, -13.0, -11.5, -10.4], "spread": [1.6, 1.2, 1.1, 0.9]}}]}, "run_times": ["placing of the adsorbate's starts, by geometry alone: 6 s on 4 vCPUs (AMD EPYC).", "relaxations with a learned potential, and not DFT, 2 runs (110 atoms): 2 to 59 s each on one shared H100.", "anneals by molecular dynamics, and relaxations with a learned potential, and not DFT, 4 runs (96 to 110 atoms): 38 to 66 s each on one shared H100.", "search for poses with the learned potential PET-MAD-S 1.6.0 and D3 (110 atoms): 1,579 s on 16 vCPUs (AMD EPYC).", "r²SCAN+rVV10 relaxation, with the learned potential PET-MAD choosing the steps, 18 runs (88 to 110 atoms): 37 to 184 s each on 16 vCPUs (AMD EPYC, Intel Xeon).", "r²SCAN+rVV10 single point, with a search for lower electronic states, 24 runs (88 to 110 atoms): 59 to 345 s each on 16 vCPUs (AMD EPYC, Intel Xeon).", "r²SCAN+rVV10 relaxation of a molecule in the DFT code, with the learned potential PET-MAD choosing the steps, 4 runs (10 to 22 atoms): 21 to 60 s each on 8 vCPUs (AMD EPYC, Intel Xeon).", "r²SCAN+rVV10 single point of a molecule in the DFT code, with a search for lower electronic states, 4 runs (10 to 22 atoms): 19 to 48 s each on 8 vCPUs (AMD EPYC, Intel Xeon).", "search for the step's paths with the learned potential PET-MAD and D3(BJ), 3 runs (110 atoms): 1,643 to 4,662 s each on 16 vCPUs (AMD EPYC).", "first guesses at the step's saddles with the learned potential PET-MAD and D3(BJ), 3 runs (110 atoms): 248 to 483 s each on 16 vCPUs (AMD EPYC, Intel Xeon).", "searches for saddles and their ends with a learned potential, and not DFT, 9 runs (110 atoms): 10 to 500 s each on one shared H100.", "turning groups about their bonds, with no energies, 3 runs: 3 to 5 s each on 4 vCPUs (AMD EPYC, Intel Xeon).", "checks of the proposed structures with the learned potential PET-MAD and D3(BJ), 3 runs (110 atoms): 131 to 385 s each on 8 vCPUs (AMD EPYC).", "r²SCAN+rVV10 search for saddles and their ends in the DFT code, with the learned potential PET-MAD choosing the steps, 3 runs (110 atoms): 612 to 2,039 s each on 32 vCPUs (AMD EPYC, Intel Xeon).", "rev-vdW-DF2 single point of a molecule in the DFT code, with a search for lower electronic states, 4 runs (10 to 22 atoms): 27 to 38 s each on 8 vCPUs (AMD EPYC, Intel Xeon).", "optB88-vdW single point of a molecule in the DFT code, with a search for lower electronic states, 4 runs (10 to 22 atoms): 24 to 45 s each on 8 vCPUs (AMD EPYC, Intel Xeon).", "HSE06-D3(BJ) single point of a molecule in the DFT code, with a search for lower electronic states (22 atoms): 15 s on one H200.", "ωB97M-V single point of a molecule in the DFT code, with a search for lower electronic states (22 atoms): 21 s on one H200.", "HSE06-D3(BJ) single point of a molecule in the DFT code, with a search for lower electronic states, 3 runs (10 to 14 atoms): 45 to 56 s each on 8 vCPUs (AMD EPYC, Intel Xeon).", "ωB97M-V single point of a molecule in the DFT code, with a search for lower electronic states, 3 runs (10 to 14 atoms): 95 to 128 s each on 8 vCPUs (AMD EPYC, Intel Xeon).", "rev-vdW-DF2 single point, with a search for lower electronic states, 3 runs (88 to 110 atoms): 43 to 141 s each on 16 vCPUs (AMD EPYC, Intel Xeon).", "optB88-vdW single point, with a search for lower electronic states, 3 runs (88 to 110 atoms): 38 to 164 s each on 16 vCPUs (AMD EPYC, Intel Xeon).", "HSE06-D3(BJ) single point, with a search for lower electronic states, 3 runs (88 to 110 atoms): 272 to 883 s each on 16 vCPUs (AMD EPYC, Intel Xeon).", "ωB97M-V single point, with a search for lower electronic states, 3 runs (88 to 110 atoms): 1,076 to 2,006 s each on 16 vCPUs (AMD EPYC).", "rev-vdW-DF2 single points on 4 structures in the DFT code, with a search for lower electronic states, 3 runs (110 atoms): 191 to 586 s each on 16 vCPUs (AMD EPYC, Intel Xeon).", "optB88-vdW single points on 4 structures in the DFT code, with a search for lower electronic states, 3 runs (110 atoms): 191 to 729 s each on 16 vCPUs (AMD EPYC, Intel Xeon).", "HSE06-D3(BJ) single points on 4 structures in the DFT code, with a search for lower electronic states, 3 runs (110 atoms): 1,200 to 5,523 s each on 16 vCPUs (AMD EPYC, Intel Xeon).", "ωB97M-V single points on 4 structures in the DFT code, with a search for lower electronic states, 3 runs (110 atoms): 5,221 to 11,937 s each on 16 vCPUs (AMD EPYC, Intel Xeon).", "r²SCAN+rVV10 force constants by finite differences in the DFT code, 15 runs (88 to 110 atoms): 166 to 4,481 s each on 16 vCPUs (AMD EPYC, Intel Xeon).", "r²SCAN+rVV10 force constants by finite differences in the DFT code, 2 runs (10 to 22 atoms): 647 to 1,002 s each on 8 vCPUs (AMD EPYC, Intel Xeon)."]}